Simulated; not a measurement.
{"formula": "Mg3Au3Zn2", "space_group": "Immm", "property": "Mössbauer parameters", "of": {"nucleus": "197Au"}, "method": {"name": "r²SCAN", "program": "dft", "known_error": "Those of linear gold(I) were 11 to 38% too small, and those of square-planar gold(III) up to 1.9 mm/s off, most of all where the measured one is near zero."}, "notes": ["Spin–orbit coupling is left out, which can move the gradients at and beside Au. In our tests it moved some heavy elements' by next to nothing, and Bi's in Bi₂Se₃ by over half.", "The line was fitted to shifts from −1.47 to +2.45 mm/s, so one outside that range may be further off."], "caution": "Some of these results are doubtful; see the notes after them.", "values": {"sites": {"Au1": {"isomer_shift_mm_per_s": null, "quadrupole_splitting_mm_per_s": -0.19, "Vzz_1e21_V_per_m2": -1.76, "asymmetry": 0.28, "Vzz_axis": "along c"}, "Au2": {"isomer_shift_mm_per_s": null, "quadrupole_splitting_mm_per_s": -0.66, "Vzz_1e21_V_per_m2": -5.76, "asymmetry": 0.74, "Vzz_axis": "along c"}}}, "structure": {"cell": {"a": 3.548, "b": 4.33, "c": 17.553}, "sites": [["Mg", "2a", 0, 0, 0], ["Mg", "4j", 0.5, 0, 0.3763], ["Au", "2c", 0.5, 0.5, 0], ["Au", "4j", 0.5, 0, 0.1373], ["Zn", "4i", 0, 0, 0.2493]], "relaxed_in": "r²SCAN", "starting_structure": "a calculated one from the Alexandria database"}, "ground_state": {"method": "r²SCAN", "program": "dft", "energy_above_hull_meV_per_atom": 47, "magnetic_order": "none"}, "notes_on_the_results": {"notes": ["The parameters are for atoms at rest. Velocities are for the γ ray of 77.3 keV. The splitting has the sign of eQVzz, for the ground level's tabulated quadrupole moment Q of +547 mb (Stone, IAEA, INDC(NDS)-0833, 2021). A site's number counts its element's sites in the structure's order.", "At Au1 the isomer shift comes out as +4.45 mm/s.", "At Au1, a coarser mesh of k-points changes the quadrupole splitting by 0.04 mm/s.", "At Au2 the isomer shift comes out as +3.72 mm/s.", "By Löwdin's projections in the DFT code, Au1's d orbitals hold 9.83 electrons, and dxy + dx²−y² − (dxz + dyz)/2 − dz² is 0.00, with z along the axis of Vzz; Au2's d orbitals hold 9.81 electrons, and dxy + dx²−y² − (dxz + dyz)/2 − dz² is +0.01, with z along the axis of Vzz. These counts move charge from anions to cations, so they compare only between sites with like neighbours, and to about 0.03 electron. A positive imbalance makes Vzz more positive, but uneven p orbitals, which aren't counted, often outweigh it.", "The isomer shift is against a source in Pt, from the density at the nucleus by a straight line that is fitted to the measured shifts of 12 sites. It misses those by nearly a fifth of their range, so the shift isn't given as a value."]}, "run_times": {"this_property": ["r²SCAN single point with electric field gradients (8 atoms, 3,072 k-points): 2.4 min on 4 vCPUs (Intel Xeon).", "r²SCAN single point with electric field gradients on a coarser k-mesh as a check (8 atoms, 1,620 k-points): 43 s on 4 vCPUs (Intel Xeon).", "r²SCAN single point (8 atoms, 640 k-points): 32 s on 4 vCPUs (Intel Xeon).", "Together these used 15 vCPU-minutes."]}}